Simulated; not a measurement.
{"formula": "Ta3VW", "space_group": "C2/m", "property": "electric field gradients and quadrupole couplings", "method": {"name": "r²SCAN", "program": "dft", "known_error": "In our tests on 74 crystals, none a known magnet or with a U, 83 quadrupole couplings lay typically 10% from the measured ones, but small ones can be far off, and in four salts with nearly degenerate d orbitals Fe's Mössbauer splittings were mostly 1.6 to 3 times too large."}, "notes": ["The gradients are for atoms at rest. Vzz is the tensor's principal value of largest size. A coupling is the size of eQVzz/h, for the isotope's tabulated quadrupole moment Q (Stone, IAEA, INDC(NDS)-0833, 2021). A site's number counts its element's sites in the structure's order.", "Spin–orbit coupling is left out, which can move the gradients at and beside Ta and W. In our tests it moved some heavy elements' by next to nothing, and Bi's in Bi₂Se₃ by over half.", "We haven't compared a gradient at W with measurement, so the known error doesn't cover it.", "The gradients are those of the magnetic state, whose order, uneven filling of the orbitals or slight distortion can give a site a gradient or an asymmetry that the structure's symmetry forbids. Where it makes a site's atoms differ, the largest is given. An NQR line leaves out the hyperfine field of that order, which would split it.", "The remaining notes are on the crystal's structure and ground state.", "r²SCAN can give a metal moments that are too large, or that the real one lacks, and can choose the wrong order."], "caution": "Some of these results are doubtful; see the notes after them.", "structure": {"cell": {"a": 13.302, "b": 4.554, "c": 5.616, "beta": 97.72}, "sites": [["Ta", "4i", 0.0058, 0, 0.2539], ["Ta", "4i", 0.2016, 0, 0.6501], ["Ta", "4i", 0.3956, 0, 0.048], ["V", "4i", 0.4038, 0, 0.5453], ["W", "4i", 0.1995, 0, 0.1536]], "relaxed_in": "r²SCAN", "starting_structure": "a calculated one from the Alexandria database"}, "values": {"sites": {"Ta1": {"Vzz_1e21_V_per_m2": -7.02, "asymmetry": 0.34, "isotope": "181Ta", "quadrupole_coupling_size_MHz": 538, "highest_NQR_line_MHz": 114}, "Ta2": {"Vzz_1e21_V_per_m2": -6.38, "asymmetry": 0.67, "isotope": "181Ta", "quadrupole_coupling_size_MHz": 489, "highest_NQR_line_MHz": 99.8}, "Ta3": {"Vzz_1e21_V_per_m2": 6.09, "asymmetry": 0.14, "isotope": "181Ta", "quadrupole_coupling_size_MHz": 467, "highest_NQR_line_MHz": 99.9}, "V": {"Vzz_1e21_V_per_m2": 0.75, "asymmetry": 0.12, "Vzz_axis": "at 78° to its shortest bond (to V)", "isotope": "51V", "quadrupole_coupling_size_MHz": 0.946, "highest_NQR_line_MHz": 0.202}, "W": {"Vzz_1e21_V_per_m2": -0.68, "asymmetry": 0.52}}}, "ground_state": {"method": "r²SCAN", "program": "dft", "energy_above_hull_meV_per_atom": 59, "magnetic_order": "antiferromagnetic"}, "notes_on_the_results": {"notes": ["By Löwdin's projections, V's d orbitals hold 3.87 electrons, and dxy + dx²−y² − (dxz + dyz)/2 − dz² is +0.05, with z along the axis of Vzz. These counts move charge from anions to cations, so they compare only between sites with like neighbours, and to about 0.03 electron. A positive imbalance makes Vzz more positive, but uneven p orbitals, which aren't counted, often outweigh it.", "At Ta1, Ta2, Ta3 and W, a coarser mesh of k-points may change the gradient by up to a quarter, or by 0.04 × 10²¹ V/m² where it is small."]}, "run_times": {"this_property": ["r²SCAN single point with electric field gradients, 2 runs (20 atoms, spin-polarised): 76 s (300 k-points) and 2.6 min (576 k-points) on 16 vCPUs (AMD EPYC).", "r²SCAN single point (20 atoms, 288 k-points, spin-polarised): 2.1 min on 16 vCPUs (AMD EPYC).", "Together these used 96 vCPU-minutes."]}}